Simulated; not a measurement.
{"formula": "InGaN2", "space_group": "Pmc2_1", "property": "vacancy", "of": {"defect": "In vacancy", "charge": 0}, "method": {"name": "r²SCAN supercell, relaxed in a fixed cell", "program": "dft", "known_error": "In 25 pure metals the vacancy's energy was 0.3 eV from the measured one on average and up to 1.1 eV off, and five vacancies other than O's in compounds with a gap were 0.2 to 1.1 eV too low; no alloy or metallic compound was checked, and of magnetic compounds only two oxides, whose O vacancies were 0.3 and 0.9 eV too high."}, "notes": ["It is in a supercell of 64 atoms that repeats every 10.4 Å.", "In the compound the chemical potential of In is at most its element's, and wherever it is lower, the vacancy costs less by as much.", "Only the neutral defect was calculated, though in a crystal with a gap a charged one may cost less."], "structure": {"cell": {"a": 3.344, "b": 5.855, "c": 5.452}, "sites": [["In", "2a", 0, 0.1736, 0], ["Ga", "2b", 0.5, 0.3394, 0.499], ["N", "2a", 0, 0.1838, 0.6014], ["N", "2b", 0.5, 0.3573, 0.1423]], "relaxed_in": "r²SCAN", "starting_structure": "an ordered model of a disordered alloy, made by putting other elements into a structure from the Materials Project or the Crystallography Open Database and relaxing it with the learned potential PET-OMat"}, "values": {"formation_energy_with_its_atom_put_in_its_element_eV": 6.14, "the_same_with_no_atom_moved_eV": 6.58, "element_as": "tetragonal In (space group I4/mmm)", "change_of_net_moment_muB": 3.0}, "ground_state": {"method": "r²SCAN", "program": "dft", "energy_above_hull_meV_per_atom": 33, "magnetic_order": "none"}, "notes_on_the_results": {"notes": ["Relaxing moves the nearest atoms: 4 N by 0.10 to 0.22 Å outwards.", "The crystal's gap in r²SCAN is 0.85 eV, and the vacancy leaves no level deep in it, and no free electrons or holes. Its empty levels lie down to about 0.1 eV under the conduction band, and its filled levels lie up to about 0.1 eV above the valence band.", "A learned potential (PET-OMat) gave DFT its first guess. It also pushed the atoms around this vacancy to look for other minima, and the lowest that it reached in that way led DFT to a higher form. Four further starting structures for DFT had a new bond between two of the vacancy's anions. Those gave no clearly lower form. Also relaxed: the same site from a starting structure with bonded anions, 0.50 eV higher (its largest move is N's 2.38 Å, its shortest new contact is N–N at 1.19 Å and its highest filled level lies about 1.6 eV above the valence band); the same site from a pushed guess, 0.51 eV higher (its largest move is N's 2.38 Å, its shortest new contact is N–N at 1.17 Å and its highest filled level lies about 1.5 eV above the valence band); the same site from a starting structure with bonded anions, 0.70 eV higher (its largest move is N's 1.31 Å, its shortest new contact is N–N at 1.30 Å and its highest filled level lies about 1.6 eV above the valence band); the same site from a starting structure with bonded anions, 1.10 eV higher.", "The remaining notes are on the crystal's structure and ground state.", "At its size, the gap in r²SCAN is typically 20 to 40% too narrow, by our tests, and can be under half the real one."]}, "run_times": {"this_property": ["The learned potential PET-OMat, relaxations of a supercell with a vacancy (63 atoms, 1 defect position): 39 s on 16 vCPUs (Intel Xeon).", "r²SCAN relaxation in a fixed cell, 13 runs (16 k-points): from 36 s (63 atoms, 4 steps) to 2.4 min (63 atoms, 19 steps) on 16 vCPUs (AMD EPYC), summing to 19 min.", "r²SCAN single point, 16 runs (63 atoms, spin-polarised): from 42 s (16 k-points) to 4.2 min (72 k-points) on 16 vCPUs (AMD EPYC), summing to 19 min.", "r²SCAN single point, 2 runs (8 atoms): 8 s (128 k-points) and 16 s (576 k-points) on 4 vCPUs (AMD EPYC).", "Together these used 10 vCPU-hours.", "Its runs, timed or not, include those on the perfect crystal, but not any shared ones behind its element's energy."]}}